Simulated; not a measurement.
{"formula": "Zr2Ir6B", "space_group": "Fm-3m", "property": "surface energy and work function", "of": {"face": "(1 1 0)", "termination": "2 Ir, with Zr2Ir2B at 1.38 Å beneath it as cut"}, "method": {"name": "r²SCAN on a slab", "program": "dft", "known_error": "In our r²SCAN tests, work functions were 0.2 eV too low on average and up to 0.7 (37 faces of 16 crystals), and five elements' mean surface energies within 21% of measurement; compounds' are untested."}, "notes": ["The surface stress is rough: in our test on one face of a metal, it went from 0.8 to 1.9 N/m with the mesh and the thickness.", "The cut parts a slightly buckled plane of atoms, and a face that ends in the whole plane can have very different values.", "The cut breaks 26.0 Ir–Ir (2.95 Å), 26.0 Zr–Ir (2.85 Å) and 8.7 Ir–B (2.08 Å) bonds per nm², for the two new faces together.", "The slab is bare and stoichiometric. A learned potential (PET-OMat) chose its cut and starting positions, from which r²SCAN relaxed it. A reconstruction may have been missed, and no other thickness was tried.", "The values leave out spin–orbit coupling."], "values": {"surface_energy_J_per_m2": 2.89, "work_function_eV": 4.5, "tensile_surface_stress_averaged_over_directions_N_per_m": 3.4, "outer_atoms_move_out_from_slab_middle_A": {"Ir": -0.23}}, "structure": {"cell": {"a": 8.072}, "sites": [["Zr", "8c", 0.25, 0.25, 0.25], ["Ir", "24e", 0.258, 0, 0], ["B", "4a", 0, 0, 0]], "relaxed_in": "r²SCAN", "starting_structure": "a calculated one from the Materials Project", "slab": {"atoms": 36, "thickness_A": 11.4, "surface_cell": {"a": 5.71, "b": 8.07, "gamma": 90.0}}}, "ground_state": {"method": "r²SCAN", "program": "dft", "energy_above_hull_meV_per_atom": 0, "magnetic_order": "none"}, "run_times": {"this_property": ["The learned potential PET-OMat, first guess at the structure, which DFT may not use (9 atoms): 9 s on 4 vCPUs (AMD EPYC).", "The learned potential PET-OMat, screening and relaxations of candidate slabs, 3 runs (at most 112 atoms): from 25 s (1 face) to 61 s (7 faces) on 16 vCPUs, summing to 2.1 min.", "r²SCAN relaxation in a fixed cell, 3 runs (cell with vacuum): from 15 s (27 atoms, 49 k-points, 4 steps) to 32 s (36 atoms, 35 k-points, 5 steps) on 16 vCPUs (AMD EPYC), summing to 74 s.", "r²SCAN single point, 3 runs (cell with vacuum): from 17 s (27 atoms, 100 k-points) to 36 s (36 atoms, 70 k-points) on 16 vCPUs (AMD EPYC), summing to 86 s.", "r²SCAN single point, 3 runs (9 atoms): from 52 s (1,400 k-points) to 1.9 min (1,610 k-points) on 4 vCPUs (AMD EPYC), summing to 3.9 min.", "Together these used 92 vCPU-minutes.", "These runs were for 3 cuts of its faces together."]}}